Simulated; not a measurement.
{"formula": "MgHgSe2", "space_group": "Pmn2_1", "property": "lattice thermal conductivity", "of": {"temperature_K": 300}, "method": {"name": "the phonons' Boltzmann equation with three-phonon, four-phonon and isotope scattering, and wave-like tunnelling between branches, on forces from r²SCAN+rVV10", "program": "The DFT code, phono3py 4.13 and FourPhonon 1.3, with our own scripts for the force constants", "known_error": "In our test of r²SCAN near 300 K on 7 crystals with such strongly damped phonons, it was typically a factor of 1.4 from the measured value, and mostly too low."}, "notes": ["Mg and Hg are ordered here on sites with like surroundings, over which a real sample may mix them at random. The conductivity is the ordered model's. Scattering by disorder is left out, so the disordered alloy's may be several times lower, above all where it mixes unlike masses.", "The conductivity is a mean over directions, for the perfect lattice as it is at 0 K, whether or not that survives to this temperature.", "The force constants were fitted to the forces in 178 randomly displaced supercells, with Born charges found by perturbation theory with r²SCAN.", "The strongest bonds set the cubic forces' share, which says little of a loosely held atom.", "The carriers' medians are weighted by the heat that each mode carries, and that of the free path needn't be the product of the other two. These medians follow whichever modes still carry the heat, so more scattering can raise them.", "The carriers' speed along a direction is only its part that way, and the figures that name no direction are of the mean.", "Branches are counted from the lowest at each wavevector.", "The phonons' mesh has 1,377 wavevectors, and a listed mode's share of the heat is that of all its equivalent wavevectors together. The modes nearest Γ also stand for the longer waves that the mesh misses, so their shares, and those of the lowest frequencies, depend on the mesh. The four-phonon rates are sampled at random, so the lifetime and share of a mode that is scattered mostly that way can be far off.", "Tunnelling between branches is in the conductivity, and is left out of the shares of the heat and of the medians.", "An element's sites are numbered in the order in which the structure lists them.", "Wavevectors q are in the reciprocal axes of the conventional cell.", "The values leave out spin–orbit coupling.", "The remaining notes are on the crystal's structure and ground state.", "Without spin–orbit coupling, a narrow gap in r²SCAN+rVV10 of a compound of Sb, Te, Hg or Tl can be too wide as well as too narrow."], "caution": "Some of these results are doubtful; see the notes after them.", "structure": {"cell": {"a": 4.292, "b": 7.333, "c": 6.979}, "sites": [["Mg", "2a", 0, 0.0803, 0], ["Hg", "2a", 0, 0.4085, 0.4966], ["Se", "2a", 0, 0.0663, 0.3677], ["Se", "2a", 0, 0.4105, 0.8789]], "relaxed_in": "r²SCAN+rVV10", "starting_structure": "a calculated one from the Alexandria database"}, "values": {"conductivity_W_per_m_K": 1.1, "conductivity_by_axis_W_per_m_K": {"a": 1.6, "b": 0.56, "c": 1.3}, "isotopically_pure_conductivity_W_per_m_K": 1.2, "conductivity_in_100_nm_grains_W_per_m_K": 0.95, "conductivity_by_axis_within_one_100_nm_grain_W_per_m_K": {"a": 1.3, "b": 0.44, "c": 1.1}, "frequency_below_which_heat_is_carried_in_100_nm_grains_cm-1": {"50%": 72, "90%": 97}, "percent_of_heat_by_the_lowest_three_branches_in_100_nm_grains": 17, "lattice_thermal_diffusivity_mm2_per_s": 0.8, "isochoric_heat_capacity_MJ_per_m3_K": 1.43, "heat_carriers": {"median_free_path_nm": 8.4, "median_speed_km_per_s": 1.6, "median_lifetime_ps": 4.4, "percent_of_heat_capacity_that_carries_half_the_heat": 3.0}, "heat_carriers_along_the_best_direction": {"median_speed_km_per_s": 1.5, "median_lifetime_ps": 4.1, "percent_of_heat_capacity_that_carries_half_the_heat": 1.9}, "heat_carriers_along_the_worst_direction": {"median_speed_km_per_s": 0.91, "median_lifetime_ps": 6.9, "percent_of_heat_capacity_that_carries_half_the_heat": 0.44}, "frequency_below_which_heat_is_carried_cm-1": {"50%": 66, "90%": 95}, "percent_of_heat_by_frequency_cm-1": {"0 to 20": 25, "20 to 40": 11, "40 to 60": 10, "60 to 80": 26, "80 to 100": 21, "100 to 120": 4, "over 120": 3}, "percent_of_heat_by_branch": {"1": 13, "2": 12, "3": 2, "4": 6, "5": 6, "6": 3, "7 to 24": 59}, "modes_that_carry_the_most_heat": [{"branch": 1, "at": "q = (0, 0, 1/9)", "equivalent_wavevectors": 2, "frequency_cm-1": 7, "speed_km_per_s": 1.3, "lifetime_ps": 260, "percent_of_heat": 2.5}, {"branch": 1, "at": "q = (1/17, 0, 0)", "equivalent_wavevectors": 2, "frequency_cm-1": 7, "speed_km_per_s": 1.5, "lifetime_ps": 200, "percent_of_heat": 1.9}, {"branch": 2, "at": "q = (1/17, 0, 0)", "equivalent_wavevectors": 2, "frequency_cm-1": 7, "speed_km_per_s": 1.5, "lifetime_ps": 200, "percent_of_heat": 1.9}, {"branch": 1, "at": "q = (1/17, 0, 1/9)", "equivalent_wavevectors": 4, "frequency_cm-1": 10, "speed_km_per_s": 1.4, "lifetime_ps": 99, "percent_of_heat": 1.6}, {"branch": 4, "at": "q = (0, 0, 1/9)", "equivalent_wavevectors": 2, "frequency_cm-1": 19, "speed_km_per_s": 3.0, "lifetime_ps": 30, "percent_of_heat": 1.4}, {"branch": 1, "at": "q = (0, 1/9, 0)", "equivalent_wavevectors": 2, "frequency_cm-1": 8, "speed_km_per_s": 1.4, "lifetime_ps": 130, "percent_of_heat": 1.2}, {"branch": 2, "at": "q = (1/17, 1/9, 0)", "equivalent_wavevectors": 4, "frequency_cm-1": 11, "speed_km_per_s": 1.5, "lifetime_ps": 65, "percent_of_heat": 1.2}, {"branch": 4, "at": "q = (0, 1/9, 1/9)", "equivalent_wavevectors": 4, "frequency_cm-1": 23, "speed_km_per_s": 2.5, "lifetime_ps": 21, "percent_of_heat": 1.2}], "heat_capacity_weighted_anharmonic_linewidth_percent_of_frequency": 5.9, "that_linewidth_without_four_phonon_scattering_percent": 3.6, "cubic_forces_at_classical_thermal_displacements_percent_of_harmonic": 26, "four_phonon_percent_of_heat_carrying_phonons_scattering": 35, "tunnelling_percent_of_conductivity": 9}, "ground_state": {"method": "r²SCAN+rVV10", "program": "dft", "energy_above_hull_meV_per_atom": 35, "magnetic_order": "none"}, "notes_on_the_results": {"notes": ["The conductivity would be 75% higher without four-phonon scattering, and 1% lower in the relaxation-time approximation. The rise without four-phonon scattering is more than those collisions' share suggests, partly since it rests on modes with little other scattering, which are sampled coarsely.", "Our own correction for the longest sound waves, which phono3py's mesh samples poorly, gives 8% of the conductivity.", "The grains' walls are taken to scatter every phonon. The conductivity in grains includes 0.10 W/(m K) of tunnelling, which was calculated again with the walls' scattering added to the modes' widths. The values by axis within one grain include tunnelling.", "Tunnelling isn't calculated again for the mean values without four-phonon scattering and with one isotope of each element, but is held at 0.10 W/(m K).", "By the fitted force constants, the lowest optical mode at Γ is 17 cm⁻¹, moving the atoms mostly along a, with 84% of its kinetic energy on Hg and 16% on Se (16% on Se2); and the lowest mode of the waves that double the cell, at q = (1/2, 1/2, 1/2), is 16 cm⁻¹, with 85% of its kinetic energy on Hg and 15% on Se (15% on Se2). Under 40 cm⁻¹ the fit can be off by tens of cm⁻¹, and can hide a weak instability. A mode can be low because its atoms are heavy, so these shares needn't show which atom is held most loosely.", "At 300 K its phonons are strongly damped. Heat then also shifts their frequencies, which is left out, and can change the value by a third or more.", "A separate calculation of its harmonic spectrum, by frozen waves, found no imaginary mode at its own wavevectors."]}, "run_times": {"this_property": ["Drawing of randomly displaced supercells: 1 s on 4 vCPUs (AMD EPYC).", "r²SCAN+rVV10 single point, 162 runs: from 6 s (24 atoms, 12 k-points) to 30 s (40 atoms, 18 k-points) on 16 vCPUs (AMD EPYC), summing to 34 min.", "r²SCAN+rVV10 single point, 20 runs (24 atoms): from 16 s to 24 s (both of those: 2×2×2 k-mesh) on 4 vCPUs (AMD EPYC), summing to 6.7 min.", "r²SCAN DFPT permittivity and Born charges with their ground state (8 atoms, 108 k-points, 256-point k-mesh for the density and further k-points of its own for the field's response): 64 s on 16 vCPUs (AMD EPYC).", "phono3py and FourPhonon, phonon Boltzmann transport with three-phonon scattering and randomly sampled four-phonon processes, after a fit of force constants to given forces (8 atoms, 1,377 three-phonon q-points): 4.0 min on 16 vCPUs (Intel Xeon).", "Together these used 11 vCPU-hours."]}}